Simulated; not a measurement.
{"formula": "BiSeI", "space_group": "Pnma", "property": "relaxed structure and ground state", "method": {"name": "r²SCAN", "program": "ABINIT 10.8.3", "in_general": "The crystal is relaxed with density functional theory in ABINIT, a plane-wave PAW code, using r²SCAN, a meta-GGA functional, with spin. DFT starts from a learned potential's guess (PET-MAD or PET-OMat) where that lies near the starting structure, and from the starting structure too where the guess goes far. A few collinear magnetic orders are tried wherever a moment survives, and the relaxation keeps the starting symmetry unless such an order lowers it. All this is at 0 K, for perfectly ordered crystals, without zero-point energy, spin–orbit coupling, a Hubbard U or long-range dispersion forces. ABINIT's PAW files are the JTH set, which was made with PBE.", "caveats": ["Spin–orbit coupling, which is left out, may narrow this gap. In our tests on 266 insulators with bismuth, pooled over methods from PBE and r²SCAN to hybrids and G₀W₀, it took 0.45 eV off the gap in the median, and up to 1.7."]}, "values": {"volume_Å3_per_atom": 35.07, "density_g_per_cm3": 6.55, "formation_energy_eV_per_atom": -0.489, "band_gap_eV": 1.88, "least_direct_gap_eV": 1.89, "magnetic_order": "none"}, "structure": {"cell": {"a": 8.954, "b": 4.257, "c": 11.043}, "sites": [["Bi", "4c", 0.1147, 0.25, 0.1282], ["Se", "4c", 0.3306, 0.25, 0.4585], ["I", "4c", 0.0217, 0.25, 0.681]], "relaxed_in": "r²SCAN", "starting_structure": "a measured one from the Crystallography Open Database", "before_relaxation": {"space_group": "Pnma", "cell": {"a": 8.697, "b": 4.221, "c": 10.574}, "sites": [["Bi", "4c", 0.1285, 0.25, 0.1275], ["Se", "4c", 0.3306, 0.25, 0.4485], ["I", "4c", 0.0149, 0.25, 0.6718]]}}, "measured": ["Measured at an unlisted temperature: a = 8.697 Å, b = 4.221 Å and c = 10.574 Å (Braun and DiSalvo, Acta Crystallographica C, 2000; COD 2010577). The relaxed volume is 8.4% larger. In the measured cell, the relaxed fractional coordinates put every atom within 0.12 Å of its measured place."], "notes_on_the_results": {"notes": ["Relaxed BiSeI: space group Pnma, 12 atoms in the primitive cell, 35.07 Å³ per atom, 6.55 g/cm³", "Neighbours: Bi has 3 Se (1 at 2.72 and 2 at 2.88 Å) and 2 I at 3.23 Å. Se has 3 Bi (1 at 2.72 and 2 at 2.88 Å). I has 2 Bi at 3.23 Å (82° apart).", "The strongest bonds, judged by their lengths, form chains, and the shortest contact between those is Se–I at 3.70 Å.", "Formation energy: −0.489 eV per atom, from rhombohedral Bi (space group R-3m), trigonal Se (space group P3_121) and solid I₂ (space group Cmce).", "Magnetism: no moments survive from a start with parallel spins.", "Band gap (r²SCAN): 1.88 eV, indirect, from a point near k = (0, 0, 0.4) to a point near k = (0.27, 0, 0.38). At their nearest, the two edges' k-points lie 0.19 Å⁻¹ apart. The least direct gap is 1.89 eV, at a point near k = (0.27, 0, 0.35). Spin–orbit coupling, which is left out, may narrow this gap. In our tests on 266 insulators with bismuth, pooled over methods from PBE and r²SCAN to hybrids and G₀W₀, it took 0.45 eV off the gap in the median, and up to 1.7. Here k is in the reciprocal axes of the conventional cell."]}, "run_times": {"this_calculation": ["ABINIT, r²SCAN single point (12 atoms, 12 k-points, spin-polarised, light settings): 5.8 min on 16 vCPUs (AMD EPYC).", "The learned potential PET-OMat, finite-difference Hessian to precondition DFT's relaxation, 2 runs (12 atoms): 7 to 8 s each on 4 vCPUs (AMD EPYC).", "ABINIT, r²SCAN relaxation, 2 runs (12 atoms): 11 min (12 k-points, 4 steps) and 14 min (60 k-points, 3 steps) on 16 vCPUs (AMD EPYC).", "ABINIT, r²SCAN single point with band energies (12 atoms, 30 k-points, bands at 153 k-points): 9.1 min on 16 vCPUs (AMD EPYC).", "Together these used 10 vCPU-hours."]}}